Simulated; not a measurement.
{"formula": "RhAu2Bi8", "space_group": "C2/m", "property": "relaxed structure and formation energy", "method": {"name": "r²SCAN+rVV10", "program": "dft"}, "notes": ["A learned potential took the relaxation's first steps, and DFT finished it. No distortion of lower symmetry was looked for, except any that an order of spins or orbitals brings, so the crystal may be unstable against one.", "The hull is built from a list of measured and predicted phases of these elements, in the same method. Most of those were relaxed by a learned potential and then loosely by DFT, which in a few left the potential's cell as it was.", "In our tests the cohesive energies of 22 transition metals missed by 0.4 eV per atom on average, and a compound carries its elements' errors in proportion.", "Without spin–orbit coupling, which lowers free atoms of Tl, Pb, Bi and Po, the cohesive energy is too high.", "The states at the Fermi level are averaged over about 0.1 eV.", "A label such as Bi1 counts that element's sites, in the structure's order.", "The formation energy is relative to fcc Rh, fcc Au and rhombohedral Bi.", "Our list of phases has no other structure of this formula, so none was compared."], "values": {"formation_energy_eV_per_atom": 0.042, "energy_above_hull_meV_per_atom": 108, "cohesive_energy_eV_per_atom": 3.03, "band_gap_eV": 0.0, "states_at_fermi_level_per_eV_per_atom": 0.47, "unenhanced_sommerfeld_coefficient_mJ_per_K2_per_mol_of_atoms": 1.1, "density_g_per_cm3": 11.41, "volume_Å3_per_atom": 28.7, "magnetic_order": "none", "formation_energy_with_spin_orbit_eV_per_atom": 0.076, "band_gap_with_spin_orbit_eV": 0.0, "states_at_fermi_level_with_spin_orbit_per_eV_per_atom": 0.59, "dimensions_of_bonding": 3, "is_polar": false, "nearest_neighbours_Å": {"Rh–Bi": 2.76, "Au–Bi": 2.79}, "neighbours": {"Rh": "6 Bi (2 at 2.76 and 4 at 2.77 Å) and 2 Au at 3.01 Å", "Au": "6 Bi at 2.79 to 3.11 Å, 1 Rh at 3.01 Å and 1 Au at 3.29 Å", "Bi1": "1 Rh at 2.76 Å, 1 Au at 2.90 Å and 5 Bi (1 at 3.11, 2 at 3.24 and 2 at 3.40 Å)", "Bi2": "1 Au at 2.79 Å and 3 Bi (1 at 3.11 and 2 at 3.27 Å)", "Bi3": "1 Rh at 2.77 Å, 2 Au at 2.96 and 3.11 Å and 4 Bi at 3.24 to 3.43 Å"}, "lowest_mixture_of_other_formulas": [{"formula": "AuBi2", "space_group": "Pa-3", "share_of_atoms": 0.545, "formation_energy_eV_per_atom": -0.003, "structure_is_by_analogy": true}, {"formula": "RhBi2", "space_group": "P2_1/c", "share_of_atoms": 0.273, "formation_energy_eV_per_atom": -0.232, "structure_is_from": "the Materials Project"}, {"formula": "Bi", "share_of_atoms": 0.182}], "energy_above_that_mixture_meV_per_atom": 108}, "structure": {"cell": {"a": 10.306, "b": 8.99, "c": 6.893, "beta": 98.6}, "sites": [["Rh", "2a", 0, 0, 0], ["Au", "4i", 0.1407, 0, 0.4148], ["Bi", "4i", 0.271, 0, 0.0696], ["Bi", "4i", 0.3777, 0, 0.6704], ["Bi", "8j", 0.0706, 0.2105, 0.7419]], "relaxed_in": "r²SCAN+rVV10", "before_relaxation": {"source": "a calculated one from the Alexandria database", "space_group": "C2/m", "cell": {"a": 10.434, "b": 9.129, "c": 6.979, "beta": 98.72}, "sites": [["Rh", "2a", 0, 0, 0], ["Au", "4i", 0.1419, 0, 0.4144], ["Bi", "4i", 0.2725, 0, 0.0706], ["Bi", "4i", 0.3803, 0, 0.668], ["Bi", "8j", 0.0718, 0.2078, 0.7411]]}}, "notes_on_the_results": {"notes": ["The values with spin–orbit coupling rest on a further run, with no atom moved. All the others leave it out. In our tests on four compounds of Pb, formation energies lay 0.12 eV per atom below measured enthalpies on average without the coupling, and 0.03 below with it. The coupling's change in the states at the Fermi level is only rough, above all near a band's edge, since its tetrahedra aren't corrected for the bands' curvature.", "No moments survive from a start with parallel spins."], "on_the_method": {"known_error": "On compounds with a large volume per atom in our tests, it missed measured formation enthalpies by 0.06 eV per atom and volumes by 1.7% on average. Its competing phases and elements may have used any of our builds. Put on one zero, their energies agreed within 0.13 meV per atom in nine of ten, but about one magnetic run in fifty ended in another state."}}, "run_times": {"relaxation_and_ground_state": ["The learned potential PET-MAD, first guess at the structure, which DFT may not use (11 atoms): 15 s on 4 vCPUs (AMD EPYC).", "r²SCAN+rVV10 single point, 2 runs (11 atoms): 23 s (108 k-points, light settings) and 24 s (32 k-points, spin-polarised) on 4 vCPUs (Intel Xeon).", "r²SCAN+rVV10 single point, 2 runs (11 atoms): 15 s (108 k-points, spin-polarised, light settings) and 20 s (288 k-points) on 16 vCPUs (Intel Xeon).", "r²SCAN+rVV10 relaxation, 2 runs (11 atoms, 8 steps): 33 s (128 k-points) and 84 s (288 k-points) on 16 vCPUs (Intel Xeon).", "r²SCAN+rVV10 single point with band energies (11 atoms, 144 k-points, bands at 216 k-points): 27 s on 16 vCPUs (Intel Xeon).", "r²SCAN+rVV10 single point with density of states (11 atoms, 75 k-points, 600-point k-mesh for the density of states): 31 s on 16 vCPUs (Intel Xeon).", "r²SCAN+rVV10+SOC single point with density of states (11 atoms, 75 k-points, 600-point k-mesh for the density of states): 82 s on 16 vCPUs (Intel Xeon).", "Together these used 82 vCPU-minutes."]}}